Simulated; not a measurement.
{"fragment": "CCN", "formula": "C2N", "face": "Ru(10-15)", "about": "Part of a survey of atoms and small clusters of C, B, Si and P, some with N or O, which a precursor or co-reactant might leave in the thermal atomic layer deposition of Ru on itself. The slab was cut from the crystal at rev-vdW-DF2's lattice (a = 2.711, c = 4.276 Å), and is 7.2 Å thick, with its lowest 50% of atoms held. It has narrow (0001) terraces, between steps of both close-packed sorts. In rev-vdW-DF2's tests of this slab with Cl, CO and an adatom, a finer k-mesh than the energies' moved an energy of adsorption by up to 0.01 eV (0.6%), a wider cell (where the site was the same) by 0.01 eV (0.6%), and more held layers by 0.13 eV (7.0%), where the percentages are of those energies' mean size.", "method": "Plane-wave PAW DFT. rev-vdW-DF2 made the structures and vibrations, from starts that learned potentials proposed, and r²SCAN+rVV10, optB88-vdW and RPBE are single points on those structures. optB88-vdW is close kin to rev-vdW-DF2, so their agreement shows little, and RPBE has no dispersion, so it binds large fragments too weakly. A star marks what is adsorbed. Each fragment is alone in its cell on a clean face, where a film that grows is crowded and rough. Energies are electronic, with no zero-point energy unless they say so. The slab is Ru80, with its lowest 40 atoms held, in a cell of 1.35 nm² by 22.5 Å, with a dipole correction. Its k-mesh is 2×2 shifted for structures and 3×3 for energies, which are extrapolated from a Gaussian smearing of 0.2 eV. Each energy had a search for lower electronic states. rev-vdW-DF2's also tested for a magnet, and the other methods have spin only where it found one. Free molecules and solids were relaxed in rev-vdW-DF2 too, in cells and meshes of their own, and each method has one cutoff for them and the slab. Atoms count as bonded within 1.22 times the sum of their covalent radii plus 0.1 Å, and hollows of different stacking aren't told apart. Wavenumbers are with the slab held still, so by the reduced mass the stretch of a bond to one of its atoms is too low, by up to about half where that atom is much the lighter.", "search": "The learned potential PET-MAD relaxed 112 starts, which were made by docking it at random sites. It then tried 64 changes to the lowest. Another learned potential relaxed 144 more starts. DFT relaxed 5 of the proposed structures.", "known_errors": ["Against 9 binding energies of H, O and small molecules on Ru, Rh and Ir, derived from measurements, the mean absolute error was 0.33 eV (29% of the mean size) in rev-vdW-DF2, 0.49 (43%) in r²SCAN+rVV10, 0.33 (29%) in optB88-vdW and 0.29 (25%) in RPBE. In rev-vdW-DF2, all of them were too strong. RPBE's error is mostly that of NH₃ and two alkanes, which it binds too weakly or not at all. In rev-vdW-DF2, 7 differences between them of over 0.2 eV (0.61 on average) were 25% off, and 100% had the right sign. So rev-vdW-DF2 missed our pass mark (0.2 eV and 25%, with differences under 50% off and 85% right in sign). Trends between faces are barely tested. No measured case had a halogen, a precursor or a large ligand, or was on Mo or a compound.", "No measured case had B, Si, P, a bare cluster or a C–C scission, and the error in an energy of formation grows with each atom.", "A random 75 early fragments were searched again, about three times as hard and from another seed. In rev-vdW-DF2 that found a state over 0.1 eV lower (3% of a mean formation energy) in 6 of them, by at most 0.8 eV. The larger ones among them had had about 50 to 65 starts on PET-MAD, where later ones have 112."], "formation_energy_eV": {"reaction": "2 CH4(g) + NH3(g) → CCN* + 5.5 H2(g)", "rev-vdW-DF2": 2.57, "r²SCAN+rVV10": 2.81, "optB88-vdW": 2.62, "RPBE": 3.58, "range": "1.01 eV, 35% of their mean size (0.24 eV without RPBE)", "signs": "agree"}, "in_rev-vdW-DF2": {"bonded": "C to 3 Ru; C to 2 Ru; N to 2 Ru", "bonds_to_the_slab_Å": {"C1–Ru(s)": [1.96, 2.1, 2.1], "C2–Ru(s)": [2.44, 2.44], "N3–Ru(s)": [2.16, 2.17]}, "own_bonds_Å": {"C1–C2": 1.34, "C2–N3": 1.25}, "bader_charge_e": -1.01, "bader_charges_e": {"C1": -0.37, "C2": 0.46, "N3": -1.11}, "work_function_eV": {"clean": 4.87, "with_it": 5.01}, "d_band_centre_of_the_bonded_atoms_when_clean_eV": -1.45, "largest_move_of_a_slab_atom_Å": 0.18, "wavenumbers_cm-1": "192 264 277 311 352 377 465 1156 1758", "poses_and_their_eV_above_it_on_the_structures_mesh": [["C to 3 Ru; C to 2 Ru; N to 2 Ru", 0.0], ["C to 3 Ru (×2); N to 2 Ru", 0.16], ["C to 3 Ru; C to 2 Ru; N to 2 Ru", 0.22], ["C to 3 Ru; C to 2 Ru; N to 1 Ru", 0.25], ["C to 4 Ru; C to 1 Ru; N to 1 Ru", 0.41]], "structure_Å": "C1 0.00 0.00 -0.01; C2 1.09 0.12 0.78; N3 2.14 0.24 1.43; Ru(s) 0.37 1.45 -1.47; Ru(s) 0.68 -1.34 -1.47; Ru(s) -1.84 -0.20 -0.65; Ru(s) 2.78 1.66 -0.06; Ru(s) 3.07 -1.02 -0.07"}, "run_times": ["a search for a fragment's poses with the learned potential PET-MAD (83 atoms): 371 s on 16 vCPUs (Intel Xeon).", "relaxations with a learned potential, and not DFT (83 atoms): 15 s on one shared H100.", "rev-vdW-DF2 relaxation of a slab, 6 runs (80 to 83 atoms): 45 to 181 s each on 16 vCPUs (AMD EPYC, Intel Xeon).", "rev-vdW-DF2 single point on a slab, with a search for lower electronic states, 3 runs (80 to 83 atoms): 29 to 588 s each on 16 vCPUs (AMD EPYC, Intel Xeon).", "r²SCAN+rVV10 single point on a slab, with a search for lower electronic states, 2 runs (80 to 83 atoms): 156 to 187 s each on 16 vCPUs (AMD EPYC).", "optB88-vdW single point on a slab, with a search for lower electronic states, 2 runs (80 to 83 atoms): 54 to 67 s each on 16 vCPUs (AMD EPYC).", "RPBE single point on a slab, with a search for lower electronic states, 2 runs (80 to 83 atoms): 37 to 56 s each on 16 vCPUs (AMD EPYC).", "rev-vdW-DF2 force constants of an adsorbate by finite differences in the DFT code (83 atoms): 1,128 s on 16 vCPUs (AMD EPYC)."]}